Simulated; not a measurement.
{"formula": "SrCa3Pd8", "space_group": "R3m", "property": "plasma frequency and Fermi velocity", "method": {"name": "r²SCAN", "program": "The DFT code and BoltzTraP2 26.3.1", "known_error": "In our tests on 28 metals, its plasma frequencies missed the measured ones by 13% in the median and were mostly too high, most of all in the magnets Fe and FeSn, at 1.7 and 2.6 times the measured."}, "notes": ["BoltzTraP2 interpolated the bands from 290 irreducible k-points. The sums over the Fermi surface are at 300 K, without spin–orbit coupling. The plasma frequency is Drude's, unscreened. All electrons are taken to have one mean free path λ, which isn't calculated. Correlations that make electrons heavier are left out."], "structure": {"cell": {"a": 5.457, "c": 26.739}, "sites": [["Sr", "3a", 0, 0, 0], ["Ca", "3a", 0, 0, 0.1259], ["Ca", "3a", 0, 0, 0.499], ["Ca", "3a", 0, 0, 0.623], ["Pd", "3a", 0, 0, 0.3119], ["Pd", "3a", 0, 0, 0.8122], ["Pd", "9b", 0.1664, 0.8336, 0.3966], ["Pd", "9b", 0.1673, 0.8327, 0.8944]], "relaxed_in": "r²SCAN", "starting_structure": "a calculated one from the Alexandria database"}, "values": {"plasma_frequency_eV": 3.27, "rms_fermi_velocity_1e5_m_per_s": 3.78, "resistivity_times_mean_free_path_1e-16_ohm_m2": 19.7, "lowest_plasma_frequency_eV": 3.21, "highest_plasma_frequency_eV": 3.3, "resistivity_times_mean_free_path_along_best_axis_1e-16_ohm_m2": 19.5, "resistivity_times_mean_free_path_along_worst_axis_1e-16_ohm_m2": 20.2}, "ground_state": {"method": "r²SCAN", "program": "dft", "energy_above_hull_meV_per_atom": 5, "magnetic_order": "none"}, "notes_on_the_results": {"notes": ["The plasma frequency is 3.30 eV in the ab plane and 3.21 along c, with a root mean square of 3.27. On their own k-mesh, these sums have 0.55 states per eV and atom at the Fermi level.", "The resistivity times λ is 19.5 × 10⁻¹⁶ Ω m² in the ab plane and 20.2 along c, with a harmonic mean of 19.7."]}, "run_times": {"this_property": ["r²SCAN single point with band energies (12 atoms, 196 k-points, bands at 48 k-points): 41 s on 4 vCPUs (AMD EPYC).", "r²SCAN single point with band energies, 4 runs (12 atoms, 196 k-points): from 17 s (bands at 98 k-points) to 58 s (bands at 320 k-points) on 16 vCPUs (AMD EPYC), summing to 2.6 min.", "BoltzTraP2, band interpolation and Boltzmann transport, 3 runs (12 atoms): from 4 s (7 bands, 48 irreducible k-points) to 6 s (8 bands, 290 irreducible k-points) on 4 vCPUs (AMD EPYC), summing to 15 s.", "Together these used 46 vCPU-minutes."]}}